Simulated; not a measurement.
{"subject": "Diffusion of one Ti adatom on bare NiAl(110)", "series": ["Adatoms on bare NiAl(110), in which the adatom changes", "Ti adatoms on bare faces of compounds and semiconductors, in which the substrate changes"], "substrate": "The cell has Al₃₂Ni₃₂ and one adatom, in 11.43 × 9.90 Å at 125°, and is 21.6 Å high. The slab was cut from the bulk crystal, with 4 atomic layers. The lowest 2 are held at the bulk's places. Its lattice constants are r²SCAN+rVV10's. The clean slab was relaxed in each semilocal method, also from one random shake, which found nothing lower by over 0.02 eV.", "method": {"r²SCAN+rVV10": "Plane-wave PAW in the DFT code, with a cutoff of 510 eV (the middle of a smooth one), 3 × 3 k-points centred on Γ, Gaussian smearing of 0.15 eV extrapolated to zero, and a dipole correction. Spin is collinear, with a free moment. Each site and saddle is converged to 0.03 eV/Å on DFT's own forces, and each saddle's DFT curvature along its path is negative or nearly zero, unless a doubt says otherwise. Forces had an SCF tolerance of 1e-6 eV an atom, which is looser than the default. Each energy had the default, and the program's search for lower electronic states.", "rev-vdW-DF2": "Converged in the same way in the same cell, with a cutoff of 420 eV. Its points began at r²SCAN+rVV10's, and it had no search of its own for other sites or paths.", "RPBE": "Converged in the same way in the same cell, with a cutoff of 420 eV. Its points began at r²SCAN+rVV10's, and it had no search of its own for other sites or paths.", "search": "The learned potential PET-OMat-S v1.0.0, corrected to this case's 15 r²SCAN+rVV10 points, proposed the structures. From 5 unlike places it found 2 sites and traced 2 paths between sites. Exchange with the surface's atoms isn't covered. Every energy here is DFT's, but which sites a saddle joins, and the stability of each point in other directions, rest on that corrected potential.", "left_out": "The energies have no zero-point or thermal part, and no spin–orbit coupling. The cell is neutral, and the surface has no defects but those named."}, "known_errors": ["Against 87 measured barriers on flat faces, mostly of metals, r²SCAN+rVV10's median error is 26% (0.08 eV), more often too high than too low, which misses our mark of 20%. Between cases that share an adatom or a substrate and differ by over 0.1 eV, it has the right order in 169 of 186 pairs, with a mean error of 47% of the mean difference. The measurements have errors too, and those of different laboratories sometimes differ severalfold. Only 9 of them aren't on metals (Ge(001), Si(001), TiO2(110), graphene), and there the median error is 31% (0.09 eV), or 26% in PBEsol.", "Against 26 measured adsorption energies of metal atoms, nearly all on metals, r²SCAN+rVV10's median error is 26% (0.53 eV; always guessing the measured median gives 15%), and it binds too strongly in 21. That misses our mark of 10%.", "A harder search from other starts, begun on another potential, was made for 19 random cases of this sort (4 slower ones, on the less symmetric faces above all, had not ended, and may do worse). It changed 1 of 18 barriers by over 0.03 eV (+0.12 eV), and 3 more had a value in only one of the searches. Rearranged structures are only met by chance, and it met one over 0.1 eV below the usual search's lowest in 4 of those cases. In one its lowest site was 0.1 eV (3%) lower.", "Thicker or wider slabs of this sort weren't tried with an adatom."], "meanings": "An adsorption energy is from the clean slab and the free atom, and is negative where the atom binds. A barrier for hopping is the highest saddle on the lowest route that was found from the adatom's lowest site to a copy of it, less that site's energy. A structure counts as rearranged, and not as a site, if an atom of the slab has left its place, or if the adatom lies over 2 Å below where it would touch the slab from above (by covalent radii).", "energies_eV": {"barrier for hopping, in the easiest direction": {"r²SCAN+rVV10": 0.386, "rev-vdW-DF2": 0.463, "RPBE": 0.383}, "barrier for hopping, in any other direction": {"r²SCAN+rVV10": 0.656, "rev-vdW-DF2": 0.702, "RPBE": 0.591}, "adsorption energy": {"r²SCAN+rVV10": -3.902, "rev-vdW-DF2": -4.127, "RPBE": -3.59}}, "agreement_between_methods": ["The barrier for hopping spans 0.080 eV among these 3 methods, or 19% of their mean size.", "The adsorption energy spans 0.537 eV among these 3 methods, or 14% of their mean size.", "They agree on the sign of each energy that more than one of them gives."], "rates_per_second": {"about": "At 25, 100, 250 and 400 °C, for crossing one copy of that saddle from the site that its barrier counts from, by transition-state theory with no tunnelling or recrossing. Every method takes r²SCAN+rVV10's prefactors, which treat the adatom alone, on a held slab, as a quantum harmonic oscillator. The prefactors haven't been checked against measurements, and an error of 0.1 eV in a barrier changes a rate 49-fold at 25 °C and 5.6-fold at 400 °C.", "hopping, in the easiest direction": {"prefactor": "9.0e12, 9.0e12, 8.9e12, 8.9e12 (from vibrations of 3.6, 3.7 and 6.3 THz at the site, and 1.3 and 7.0 THz across the saddle)", "r²SCAN+rVV10": "2.7e6, 5.5e7, 1.7e9, 1.1e10", "rev-vdW-DF2": "1.3e5, 5.0e6, 3.1e8, 3.0e9", "RPBE": "3.0e6, 6.0e7, 1.8e9, 1.2e10", "fastest_over_slowest": "23, 12, 5.9, 4"}, "hopping, in any other direction": {"prefactor": "3.1e12, 3.1e12, 3.1e12, 3.1e12 (from vibrations of 3.6, 3.7 and 6.3 THz at the site, and 4.4 and 6.2 THz across the saddle)", "r²SCAN+rVV10": "2.5e1, 4.3e3, 1.5e6, 3.8e7", "rev-vdW-DF2": "4.2e0, 1.0e3, 5.3e5, 1.7e7", "RPBE": "3.2e2, 3.2e4, 6.2e6, 1.2e8", "fastest_over_slowest": "75, 32, 12, 6.8"}}, "routes_in_r²SCAN+rVV10": {"barrier for hopping, in the easiest direction": "The route runs along [001]. On the corrected potential the route has 1 move, of 2.9 Å, and advances by (2.9, 0.0) Å.", "barrier for hopping, in any other direction": "The route runs across [001]. On the corrected potential the route has 2 moves, of 2.5 and 2.5 Å, and advances by (0.0, 4.0) Å."}, "sites_and_saddles_in_r²SCAN+rVV10": {"lowest site": {"nearest_neighbours_A": "2 Ni at 2.36, 2 Al at 2.77", "height_over_the_clean_slab's_outermost_atom_A": 1.75, "most_displaced_atom_of_the_slab": "Al, by 0.10 Å", "adatom's_Bader_charge_e": 0.92, "adatom's_Hirshfeld_moment_muB": 1.56, "cell's_moment_muB": 1.85, "change_in_the_work_function_eV": -1.18, "atoms_around_the_adatom_A": "Ti 0.00 0.00 0.00; Ni -1.46 0.00 -1.85; Ni 1.46 0.00 -1.85; Al 0.00 -2.10 -1.80; Al 0.00 2.11 -1.80; Al 0.00 0.00 -3.82; Al -2.85 -2.02 -1.74; Al -2.85 2.02 -1.74; Al 2.85 -2.02 -1.74; Al 2.85 2.02 -1.74"}, "saddle of the hop in the easiest direction": {"energy_over_the_lowest_site_eV": 0.386, "nearest_neighbours_A": "1 Ni at 2.18", "height_over_the_clean_slab's_outermost_atom_A": 1.83, "most_displaced_atom_of_the_slab": "Ni, by 0.16 Å", "adatom's_Bader_charge_e": 0.91, "adatom's_Hirshfeld_moment_muB": 1.83, "cell's_moment_muB": 2.18, "change_in_the_work_function_eV": -1.2, "adatom's_rough_share_of_the_motion_along_the_path": 0.93, "atoms_around_the_adatom_A": "Ti 0.00 0.00 0.00; Ni -0.01 0.01 -2.18; Al 1.41 -2.04 -1.82; Al -1.43 -2.04 -1.82; Al 1.41 2.06 -1.82; Al -1.43 2.06 -1.82; Ni 2.78 0.01 -1.98; Ni -2.79 0.01 -1.98"}, "saddle of the hop in another direction": {"energy_over_the_lowest_site_eV": 0.656, "nearest_neighbours_A": "1 Al at 2.56, 1 Al at 2.57, 1 Ni at 2.63, 1 Ni at 2.75", "height_over_the_clean_slab's_outermost_atom_A": 1.84, "most_displaced_atom_of_the_slab": "Al, by 0.24 Å", "adatom's_Bader_charge_e": 0.65, "adatom's_Hirshfeld_moment_muB": 1.9, "cell's_moment_muB": 2.27, "change_in_the_work_function_eV": -1.17, "adatom's_rough_share_of_the_motion_along_the_path": 0.95, "atoms_around_the_adatom_A": "Ti 0.00 0.00 0.00; Al 1.59 0.10 -2.01; Al -1.59 0.10 -2.01; Ni 0.00 -1.82 -1.90; Ni 0.00 2.00 -1.89; Ni 0.00 0.09 -3.97; Ni 2.92 -1.96 -2.01; Ni -2.92 -1.96 -2.01; Ni 2.92 2.14 -2.02; Ni -2.93 2.14 -2.02"}}, "clean_surface": {"work_function_eV": {"r²SCAN+rVV10": 4.87, "rev-vdW-DF2": 4.87, "RPBE": 4.61}, "top_layer's_d_band_centre_from_the_Fermi_level_eV": {"r²SCAN+rVV10": {"Ni": -1.64}}}, "free_atom": {"moment_muB": {"r²SCAN+rVV10": 4.0, "rev-vdW-DF2": 3.5, "RPBE": 3.7}, "note": "Each is that method's lowest state, while the real atom has 2 unpaired electrons (by ASE's table)."}, "run_times": ["r²SCAN+rVV10 relaxation of a clean slab (64 atoms): 407 s on 16 vCPUs (AMD EPYC).", "search for sites and paths on the learned potential PET-OMat-S v1.0.0 (65 atoms): 46 s on 8 vCPUs (AMD EPYC).", "r²SCAN+rVV10 single points that steer the search in the DFT code, 3 runs (65 atoms): 14 s each on one H100.", "search for sites and paths on the learned potential PET-OMat-S v1.0.0, corrected to the DFT points so far, 3 runs (65 atoms): 64 to 333 s each on 8 vCPUs (AMD EPYC, Intel Xeon).", "r²SCAN+rVV10 points that settle a minimum, and its search for lower states, in the DFT code, 2 runs (65 atoms): 30 to 36 s each on one H100.", "r²SCAN+rVV10 points that settle a saddle, and its search for lower states, in the DFT code, 2 runs (65 atoms): 37 to 40 s each on one H100.", "r²SCAN+rVV10 single point of a clean slab, with the search for lower states, in the DFT code (64 atoms): 502 s on 16 vCPUs (AMD EPYC).", "r²SCAN+rVV10 states of a free atom in the DFT code (1 atoms): 75 s on 8 vCPUs (AMD EPYC).", "r²SCAN+rVV10 single points for the adatom's vibrations in the DFT code, 3 runs (65 atoms): 27 to 45 s each on one H100.", "rev-vdW-DF2 relaxation of a clean slab, 2 runs (64 atoms): 36 to 160 s each on 16 vCPUs (AMD EPYC).", "rev-vdW-DF2 single point of a clean slab, with the search for lower states, in the DFT code (64 atoms): 246 s on 16 vCPUs (Intel Xeon).", "rev-vdW-DF2 states of a free atom in the DFT code (1 atoms): 72 s on 8 vCPUs (AMD EPYC).", "rev-vdW-DF2 points that settle a minimum, and its search for lower states, in the DFT code (65 atoms): 46 s on one H100.", "rev-vdW-DF2 points that settle a saddle, and its search for lower states, in the DFT code, 2 runs (65 atoms): 29 to 53 s each on one H100.", "RPBE relaxation of a clean slab, 2 runs (64 atoms): 27 to 177 s each on 16 vCPUs (AMD EPYC).", "RPBE single point of a clean slab, with the search for lower states, in the DFT code (64 atoms): 148 s on 16 vCPUs (AMD EPYC).", "RPBE states of a free atom in the DFT code (1 atoms): 65 s on 8 vCPUs (AMD EPYC).", "RPBE points that settle a minimum, and its search for lower states, in the DFT code (65 atoms): 34 s on one H100.", "RPBE points that settle a saddle, and its search for lower states, in the DFT code, 2 runs (65 atoms): 35 to 38 s each on one H100."]}